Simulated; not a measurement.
{"formula": "Rb3TlTe2", "space_group": "Ibam", "property": "effective masses", "method": {"name": "r²SCAN+rVV10 without spin–orbit coupling or phonons, as the bare bands' conductivity masses, averaged over each edge's carriers at 300 K", "program": "The DFT code and BoltzTraP2 26.3.1", "known_error": "In our tests against HSE06 with spin–orbit coupling, r²SCAN's mean masses were 8% off for the electrons of 12 semiconductors and 13% off for the holes of nine, which were mostly too light."}, "notes": ["A carrier's mass is the harmonic mean over directions.", "The distance to the next band is the least at one k-point, among the states within 0.1 eV of the edge.", "Spin–orbit coupling on its heavy atoms can change the masses markedly.", "Coordinates of k are in the reciprocal axes of the conventional cell.", "The remaining notes are on the crystal's structure and ground state.", "The gap in r²SCAN+rVV10 is typically 20 to 30% too narrow, by our tests."], "structure": {"cell": {"a": 7.532, "b": 18.305, "c": 7.485}, "sites": [["Rb", "4a", 0, 0, 0.25], ["Rb", "8j", 0.24, 0.3224, 0], ["Tl", "4b", 0.5, 0, 0.25], ["Te", "8j", 0.2391, 0.6242, 0]], "relaxed_in": "r²SCAN+rVV10", "starting_structure": "a calculated one from the Alexandria database"}, "values": {"electron_mass_mₑ": 1.0, "electron_masses_by_direction_mₑ": {"along b": 0.74, "along c": 0.8, "along a": 2.4}, "electron_density_of_states_mass_mₑ": 1.5, "effective_density_of_conduction_states_at_300_K_per_cm3": 4.8e+19, "conduction_bottom_at": "near k = (0.2, 1, 0)", "distance_to_the_next_conduction_band_eV": 0.15, "hole_mass_mₑ": 2.2, "hole_masses_by_direction_mₑ": {"along c": 1.5, "along a": 2.2, "along b": 3.9}, "hole_density_of_states_mass_mₑ": 3.3, "effective_density_of_valence_states_at_300_K_per_cm3": 1.5e+20, "valence_top_at": "near k = (0.4, 1, 0)", "distance_to_the_next_valence_band_eV": 0.3}, "ground_state": {"method": "r²SCAN+rVV10", "program": "dft", "energy_above_hull_meV_per_atom": 38, "magnetic_order": "none"}, "run_times": {"this_property": ["r²SCAN+rVV10 single point with band energies, 6 runs (12 atoms, 3×3×3 k-mesh): from 6 s (bands at 68 k-points) to 37 s (bands at 320 k-points) on 16 vCPUs, summing to 1.7 min.", "r²SCAN+rVV10 single point with band energies (12 atoms, 3×3×3 k-mesh, bands at 2 k-points): 12 s on 4 vCPUs (Intel Xeon).", "BoltzTraP2, band interpolation and Boltzmann transport (12 atoms, 4 bands, 482 irreducible k-points): 8 s on 4 vCPUs (AMD EPYC).", "Together these used 28 vCPU-minutes."]}}